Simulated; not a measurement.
{"formula": "C12H8Ca2O6", "space_group": "P2_1/c", "property": "band gap", "method": {"name": "HSE06, without phonons or spin–orbit coupling, but for the values that name the coupling", "program": "dft", "known_error": "In our tests on 150 semiconductors to which it gave 1 to 4 eV, HSE06 missed the measured gap by 0.3 eV on average, and was up to about 1 eV too narrow in ionic ones."}, "notes": ["HSE06's band edges were sought on its k-mesh, at points where the ground state's bands lie at or near their edges, and where its own levels pointed to a narrower gap. So a place that symmetry doesn't fix is usually taken from those bands, and is only rough.", "Coordinates of k are in the reciprocal axes of the conventional cell."], "values": {"band_gap_eV": 3.46, "gap_type": "indirect, but nearly direct", "valence_top_at": "near k = (0.37, 0, −0.33)", "conduction_bottom_at": "zone-boundary point k = (0.5, 0.5, −0.5)", "least_direct_gap_eV": 3.48, "least_direct_gap_at": "near k = (0.46, 0, −0.38)", "band_gap_with_spin_orbit_eV": 3.46}, "structure": {"cell": {"a": 12.527, "b": 7.66, "c": 5.79, "beta": 95.12}, "sites": [["Ca", "4e", 0.0484, 0.1211, 0.2795], ["H", "4e", 0.1203, 0.725, 0.9843], ["H", "4e", 0.2465, 0.5963, 0.7153], ["H", "4e", 0.3733, 0.1429, 0.6287], ["H", "4e", 0.4294, 0.6559, 0.892], ["C", "4e", 0.1894, 0.0717, 0.8084], ["C", "4e", 0.2998, 0.0264, 0.9089], ["C", "4e", 0.3156, 0.5589, 0.6261], ["C", "4e", 0.3866, 0.0757, 0.7937], ["C", "4e", 0.4172, 0.5917, 0.7247], ["C", "4e", 0.4921, 0.0423, 0.8896], ["O", "4e", 0.0582, 0.6626, 0.9184], ["O", "4e", 0.1106, 0.027, 0.9192], ["O", "4e", 0.1784, 0.1581, 0.6227]], "relaxed_in": "r²SCAN+rVV10", "starting_structure": "a measured one from the Crystallography Open Database"}, "ground_state": {"method": "r²SCAN+rVV10", "program": "dft", "energy_above_hull_meV_per_atom": 125, "band_gap_eV": 2.81, "magnetic_order": "none"}, "notes_on_the_results": {"notes": ["Spin–orbit coupling doesn't change the gap in r²SCAN on this structure, and so is taken not to change HSE06's."]}, "run_times": {"this_property": ["HSE06 single point with band energies (56 atoms, 16 k-points, bands at 6 k-points): 35 s on 32 vCPUs (AMD EPYC).", "r²SCAN single point, 2 runs (56 atoms): 8 s (16 k-points) and 19 s (72 k-points) on 16 vCPUs (AMD EPYC).", "r²SCAN single point with band energies, 3 runs (56 atoms, 16 k-points): from 7 s (bands at 10 k-points) to 29 s (bands at 57 k-points) on 16 vCPUs (AMD EPYC), summing to 46 s.", "r²SCAN+SOC single point with band energies (56 atoms, 16 k-points, with a search for the band edges over many further k-points): 27 s on 16 vCPUs (AMD EPYC).", "Together these used 45 vCPU-minutes.", "Of these, the runs added for a study of the band edges with spin–orbit coupling (methods run: r²SCAN, r²SCAN+SOC) used 27 vCPU-minutes.", "A calculation may also rest on runs that weren't added for it."]}}